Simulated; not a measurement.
{"formula": "Ca3TeO6", "space_group": "P2_1/c", "property": "Seebeck coefficient against doping and temperature", "of": {"carriers": "holes"}, "method": {"name": "Boltzmann equation at a constant relaxation time, on HSE06's bands with spin–orbit coupling, as our own script fitted them to its levels and r²SCAN's", "program": "The DFT code and BoltzTraP2 26.3.1", "known_error": "In our only tests with gaps over 1 eV in r²SCAN, on three oxides and TiCoSb, whose gaps reach 2.2 eV, it fell short of all 14 measured coefficients, typically by a third. Our checks add no k-points between the lines that a note describes, so a value can occasionally be off by several times what they show, above all where many bands cross near an edge, as in a supercell."}, "notes": ["Each mass is that of one parabolic band with as many holes and the same conductivity or Seebeck coefficient.", "The values without an axis are for grains of all orientations side by side. In so low a symmetry the axes are the conductivity's principal ones, which are found anew at each doping and temperature.", "While one sign of carrier conducts, the coefficient depends on how the relaxation time changes with energy, and not on its length. The second set of values has scattering in proportion to the density of states, which in doped crystals missed measurements by more, nearly always falling short, and sometimes had the wrong sign.", "Doping only moves the Fermi level in the static crystal's bands, which is crude at 10²¹ per cm³. Phonon drag and polarons are left out, and whether the crystal can be so doped or so heated isn't calculated.", "The remaining notes are on the crystal's structure and ground state.", "The gap in r²SCAN is typically 20 to 30% too narrow, by our tests."], "caution": "Some of these results are doubtful; see the notes after them.", "structure": {"cell": {"a": 5.566, "b": 5.812, "c": 9.742, "beta": 124.55}, "sites": [["Ca", "2a", 0, 0, 0], ["Ca", "4e", 0.2288, 0.0549, 0.745], ["Te", "2d", 0.5, 0, 0.5], ["O", "4e", 0.1689, 0.1784, 0.4505], ["O", "4e", 0.26, 0.7258, 0.43], ["O", "4e", 0.3885, 0.0542, 0.2752]], "relaxed_in": "r²SCAN", "starting_structure": "a calculated one from the Materials Project"}, "values": {"net_doping_per_cm3": [1e+18, 1e+19, 1e+20, 1e+21], "seebeck_coefficient_microvolt_per_K": {"300 K": [772, 574, 377, 186], "600 K": [830, 631, 433, 234], "900 K": [858, 660, 461, 262]}, "seebeck_coefficient_with_scattering_by_density_of_states_microvolt_per_K": {"300 K": [692, 494, 301, 136], "600 K": [799, 600, 403, 212], "900 K": [842, 643, 445, 249]}, "seebeck_coefficient_by_axis_microvolt_per_K": {"best conducting": {"300 K": [771, 573, 375, 185], "600 K": [826, 628, 429, 230], "900 K": [848, 650, 452, 252]}, "second": {"300 K": [782, 583, 386, 191], "600 K": [838, 639, 441, 242], "900 K": [870, 672, 473, 275]}, "third": {"300 K": [766, 568, 371, 181], "600 K": [831, 632, 434, 237], "900 K": [869, 671, 473, 275]}}, "conductivity_over_relaxation_time_1e18_per_ohm_m_s": {"300 K": [0.006, 0.06, 0.59, 5.5], "600 K": [0.0043, 0.043, 0.43, 4.1], "900 K": [0.0033, 0.033, 0.33, 3.2]}, "conductivity_over_relaxation_time_by_axis_1e18_per_ohm_m_s": {"best conducting": {"300 K": [0.01, 0.1, 1.0, 9.3], "600 K": [0.0072, 0.072, 0.72, 6.8], "900 K": [0.0054, 0.054, 0.54, 5.1]}, "second": {"300 K": [0.0041, 0.041, 0.41, 3.9], "600 K": [0.0032, 0.032, 0.31, 3.0], "900 K": [0.0026, 0.026, 0.25, 2.5]}, "third": {"300 K": [0.0037, 0.036, 0.36, 3.3], "600 K": [0.0026, 0.026, 0.26, 2.4], "900 K": [0.002, 0.02, 0.2, 2.0]}}, "fermi_level_below_the_valence_band_top_eV": {"300 K": [-0.16, -0.1, -0.04, 0.03], "600 K": [-0.39, -0.27, -0.15, -0.03], "900 K": [-0.64, -0.46, -0.28, -0.09]}, "conductivity_mass_in_electron_masses": {"300 K": [4.7, 4.7, 4.8, 5.1], "600 K": [6.5, 6.5, 6.6, 6.9], "900 K": [8.4, 8.4, 8.5, 8.8]}, "seebeck_mass_in_electron_masses": {"300 K": [8.7, 8.7, 8.7, 8.5], "600 K": [6.8, 6.8, 6.7, 6.4], "900 K": [5.6, 5.6, 5.6, 5.4]}, "highest_power_factor_over_relaxation_time_1e10_W_per_m_K2_s": {"300 K": 19, "600 K": 22, "900 K": 22}, "doping_at_that_power_factor_per_cm3": {"300 K": 1e+21, "600 K": 1e+21, "900 K": 1e+21}, "seebeck_coefficient_at_that_power_factor_microvolt_per_K": {"300 K": 186, "600 K": 234, "900 K": 262}, "gap_of_these_bands_eV": 5.46}, "ground_state": {"method": "r²SCAN", "program": "dft", "energy_above_hull_meV_per_atom": 0, "magnetic_order": "none"}, "notes_on_the_results": {"notes": ["The bands are r²SCAN's, corrected by a fit to HSE06's own levels at 50 k-points. Near the edges the fit misses a point that is left out of it by about 8 meV, on average.", "The bands have a gap of 5.46 eV, against a gap of 4.35 eV in r²SCAN with spin–orbit coupling.", "Within 0.3 eV of their top, the valence bands have maxima at the zone-boundary point k = (0.5, 0, 0) (one valley), at the zone-boundary point k = (0, 0.5, 0.5) (one valley, 0.03 eV lower), at the zone-boundary point k = (0.5, 0, 0) (one valley, 0.04 eV lower), at the zone-boundary point k = (0.5, 0, 0) (one valley, 0.16 eV lower) and further off at other points. Here k is in the reciprocal axes of the conventional cell. Valleys with a barrier of under 15 meV between them count as one. Where two bands cross, the interpolation can make the crossing look like a valley.", "The sums count the calculated bands' states within 1.2 eV of the band edges, with BoltzTraP2's limit on the Fermi function's argument (fd._FD_XMAX) set to 60. For the second set, our script finds the mean squared velocity at each energy in bins of 0.005 meV, on up to eight randomly shifted k-meshes.", "BoltzTraP2 interpolated the bands from 703 k-points that symmetry leaves distinct, and misses further points near the edges by about 1 meV. The crystal's lattice planes lie up to 8.0 Å apart, so each k-point near a band edge was put on a line of 12 across the zone, at right angles to those planes. As a check, the sums were repeated with lines of half as many, and with a Fourier series that is smoother from one line to the next, each time with other random shifts. That changes the given tables of Seebeck coefficients and conductivities by 1% or less, with a coefficient's size taken as at least 86 μV/K and at most 500.", "The highest power factor is sought among the dopings of 10¹⁷ to 10²¹ per cm³ that give the coefficient the carriers' own sign, and leave the Fermi level within 0.5 eV of the gap. At 300, 600 and 900 K it is still rising at one of those limits."]}, "run_times": {"this_property": ["r²SCAN+SOC single point with band energies, 13 runs (20 atoms, 36 k-points): from 15 s (bands at 16 k-points) to 2.5 min (bands at 82 k-points) on 16 vCPUs, summing to 13 min.", "Gaussian-process model of a hybrid's correction to the bands, 4 runs: 2 s each on 4 vCPUs (AMD EPYC), summing to 8 s.", "HSE06+SOC single point with band energies, 4 runs (20 atoms, 18 k-points, light settings): from 88 s to 2.0 min (both of those: bands at 9 k-points) on 32 vCPUs (AMD EPYC), summing to 6.9 min.", "BoltzTraP2, band interpolation and Boltzmann transport, 3 runs (20 atoms, 17 bands): from 32 s (433 irreducible k-points) to 46 s (703 irreducible k-points) on 4 vCPUs (AMD EPYC), summing to 1.8 min.", "BoltzTraP2, band interpolation and search for valleys (20 atoms, 17 bands, 217 irreducible k-points): 4 s on 4 vCPUs (AMD EPYC).", "Together these used 7.3 vCPU-hours."]}}